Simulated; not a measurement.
{"formula": "Ca4Co3C5", "space_group": "P-1", "property": "altermagnetism and spin splitting", "method": {"name": "r²SCAN", "program": "dft", "known_error": "Its classing of a given order agreed with a second analysis for all 137 antiferromagnets in our tests, so it is as sure as the calculated order and structure."}, "notes": ["These values belong to the calculated collinear order, which may well not be the real one, and another order would have others.", "The remaining notes are on the crystal's structure and ground state.", "r²SCAN puts the magnetic metals Cr, Fe and Co too low in energy beside many of their compounds, so one that has been made can seem unstable, most of all where that element is among its competing phases.", "In an intermetallic compound, boride, carbide or silicide of a transition metal, the gap in r²SCAN can be too wide as well as too narrow.", "r²SCAN can choose the wrong magnetic order, or give one to a crystal that really has none."], "caution": "The crystal's structure or ground state is in some doubt; see the notes after the results.", "values": {"is_altermagnet": false, "largest_spin_moment_within_a_sphere_μB": 1.48}, "structure": {"cell": {"a": 3.724, "b": 5.867, "c": 9.431, "alpha": 97.84, "beta": 99.41, "gamma": 108.14}, "sites": [["Ca", "2i", 0.3122, 0.1978, 0.4026], ["Ca", "2i", 0.442, 0.6788, 0.165], ["Co", "1a", 0, 0, 0], ["Co", "2i", 0.2533, 0.7559, 0.8389], ["C", "1d", 0.5, 0, 0], ["C", "2i", 0.0664, 0.7339, 0.3878], ["C", "2i", 0.0773, 0.4856, 0.6916]], "relaxed_in": "r²SCAN", "starting_structure": "a calculated one, made by putting other elements into a structure from the Materials Project or the Crystallography Open Database and relaxing it with the learned potential PET-OMat"}, "ground_state": {"method": "r²SCAN", "program": "dft", "energy_above_hull_meV_per_atom": 60, "magnetic_order": "antiferromagnetic"}, "notes_on_the_results": {"notes": ["In the calculated order, spins are parallel out to 2.44 Å, and opposed in all of the Co1–Co2 pairs at 2.76 Å and in all of the Co2–Co2 pairs at 3.65 Å. An element's sites are numbered as they come in the structure. The real crystal's pattern can be another.", "It isn't an altermagnet, since a translation takes one spin's atoms to the other's, which makes the two spins' bands the same at every k-point. None of the orders that were searched is one.", "The remaining notes are on the crystal's structure and ground state.", "The crystal's relaxation began in space group C2/m with 12 atoms in the primitive cell, and didn't keep that symmetry.", "Against the structure on which the magnetic orders were first compared, the lowest one's relaxation strains the crystal by up to 2.3% and shifts atoms by up to 0.17 Å."]}}